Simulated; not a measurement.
{"formula": "CdSe", "space_group": "Fm-3m", "property": "Seebeck coefficient against doping and temperature", "of": {"carriers": "holes"}, "method": {"name": "Boltzmann equation at a constant relaxation time, on r²SCAN's bands with spin–orbit coupling", "program": "The DFT code and BoltzTraP2 26.3.1", "known_error": "In our tests on six undoped semimetals at 300 K, it had the wrong sign in four, and missed the measured coefficients by 9 to 177 μV/K. In later tests with the DFT code on ScAs and WSi₂, whose bands overlap by over 1 eV, it had the right signs, and missed their small coefficients by up to 7 μV/K. In our tests on 18 doped crystals with gaps under 1 eV in r²SCAN, it missed 76 measured coefficients by 24 μV/K in the median, and nine in ten by under 100."}, "notes": ["BoltzTraP2 interpolated the bands from 319 k-points that symmetry leaves distinct, and misses further points near the edges by about 1 meV.", "Each mass is that of one parabolic band with as many holes and the same conductivity or Seebeck coefficient. Those are of the holes alone, and count the undoped crystal's own among them.", "While one sign of carrier conducts, the coefficient depends on how the relaxation time changes with energy, and not on its length. The second set of values has scattering in proportion to the density of states, which in doped crystals missed measurements by more, nearly always falling short, and sometimes had the wrong sign. Among undoped semimetals it had the measured sign in CoSi, NbP, NbAs, TaAs and ScAs, but on r²SCAN's bands not in Fe₂VAl.", "Doping only moves the Fermi level in the static crystal's bands, which is crude at 10²¹ per cm³. Phonon drag and polarons are left out, and whether the crystal can be so doped or so heated isn't calculated.", "The remaining notes are on the crystal's structure and ground state.", "A real form can lie above another if it is made at high pressure or temperature. DFT can also misrank two forms, as r²SCAN puts rutile above anatase, and hcp Co above bcc."], "caution": "Some of these results are doubtful; see the notes after them.", "values": {"net_doping_per_cm3": [1e+18, 1e+19, 1e+20, 1e+21], "seebeck_coefficient_microvolt_per_K": {"300 K": [28, 53, 190, 132], "600 K": [23, 33, 116, 176], "900 K": [18, 23, 70, 186]}, "seebeck_coefficient_with_scattering_by_density_of_states_microvolt_per_K": {"300 K": [-90, -95, -110, 59], "600 K": [-84, -86, -99, -36], "900 K": [-81, -82, -90, -80]}, "conductivity_over_relaxation_time_1e18_per_ohm_m_s": {"300 K": [5.4, 5.4, 8.0, 55], "600 K": [14, 14, 15, 54], "900 K": [24, 24, 25, 56]}, "undoped_seebeck_coefficient_microvolt_per_K": {"300 K": 25, "600 K": 22, "900 K": 17}, "undoped_seebeck_coefficient_with_scattering_by_density_of_states_microvolt_per_K": {"300 K": -90, "600 K": -84, "900 K": -81}, "undoped_conductivity_over_relaxation_time_1e18_per_ohm_m_s": {"300 K": 5.4, "600 K": 14, "900 K": 24}, "undoped_carriers_of_each_sign_per_cm3": {"300 K": 2.6e+19, "600 K": 7.2e+19, "900 K": 1.3e+20}, "fermi_level_below_the_valence_band_top_eV": {"300 K": [-0.03, -0.02, 0.01, 0.1], "600 K": [-0.09, -0.08, -0.05, 0.07], "900 K": [-0.15, -0.14, -0.11, 0.03]}, "conductivity_mass_in_electron_masses": {"300 K": [0.48, 0.48, 0.49, 0.51], "600 K": [0.52, 0.52, 0.53, 0.54], "900 K": [0.55, 0.55, 0.55, 0.56]}, "seebeck_mass_in_electron_masses": {"300 K": [4.2, 4.3, 4.6, 5.2], "600 K": [4.5, 4.5, 4.5, 4.4], "900 K": [4.1, 4.1, 4.1, 3.9]}, "highest_power_factor_over_relaxation_time_1e10_W_per_m_K2_s": {"300 K": 96, "600 K": 170, "900 K": 190}, "doping_at_that_power_factor_per_cm3": {"300 K": 9e+20, "600 K": 1e+21, "900 K": 1e+21}, "seebeck_coefficient_at_that_power_factor_microvolt_per_K": {"300 K": 142, "600 K": 176, "900 K": 186}, "overlap_of_these_bands_eV": 0.04}, "structure": {"cell": {"a": 5.685}, "sites": [["Cd", "4a", 0, 0, 0], ["Se", "4b", 0.5, 0.5, 0.5]], "relaxed_in": "r²SCAN", "starting_structure": "a calculated one from the Materials Project"}, "ground_state": {"method": "r²SCAN", "program": "dft", "energy_above_hull_meV_per_atom": 104, "magnetic_order": "none"}, "notes_on_the_results": {"notes": ["The undoped crystal's own electrons and holes change the coefficient by 10 μV/K or more up to 10²⁰ per cm³ at 300 K, up to 10²¹ at 600 K and up to 10²¹ at 900 K, and the second set's often at heavier doping and lower temperature too. Those values hang on the overlap, and on giving electrons and holes the same relaxation time. r²SCAN can close a real gap. HSE06 gives these bands a gap of 0.27 eV.", "The bands have an overlap of 0.04 eV, against a gap or overlap of under 0.05 eV without spin–orbit coupling. A narrow gap or an overlap can change much with the method, and these results with it.", "Within 0.3 eV of their top, the valence bands have maxima at L (4 valleys) and at L (4 valleys, 0.23 eV lower). Valleys with a barrier of under 15 meV between them count as one.", "If the real crystal has a gap, even HSE06 may leave it too narrow or closed, since the structure was relaxed without one, which can move the bonds that set it.", "The undoped values hang on the overlap, and the coefficient above all on the assumption that electrons and holes have the same relaxation time. At 300, 600 and 900 K the two sets disagree even in its sign, so the bands alone don't settle it.", "The highest power factor is sought among the dopings of 10¹⁷ to 10²¹ per cm³ that give the coefficient the carriers' own sign, and leave the Fermi level within 0.5 eV of the overlap. At 600 and 900 K it is still rising at one of those limits.", "The remaining notes are on the crystal's structure and ground state.", "The crystal lies 104 meV per atom above another structure of this formula, a measured one (COD 9016056) in space group P6_3mc.", "The ground state's bands, in r²SCAN, touch or overlap only slightly, and that functional can close a real gap."]}, "run_times": {"this_property": ["r²SCAN+SOC single point with band energies, 4 runs (2 atoms, 10×10×10 k-mesh): from 6 s (bands at 19 k-points) to 10 s (bands at 110 k-points) on 4 vCPUs (AMD EPYC), summing to 33 s.", "BoltzTraP2, band interpolation and Boltzmann transport (2 atoms, 4 bands, 319 irreducible k-points): 20 s on 4 vCPUs (Intel Xeon).", "BoltzTraP2, band interpolation and search for valleys (2 atoms, 4 bands, 319 irreducible k-points): 27 s on 4 vCPUs (Intel Xeon).", "Together these used 5.3 vCPU-minutes."]}}